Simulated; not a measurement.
{"formula": "CeNiSn3", "space_group": "Cmmm", "property": "orbital make-up of the electronic states", "method": {"name": "r²SCAN, with Löwdin's projections of the states", "program": "our DFT code", "known_error": "In our tests on 61 crystals, our DFT code and VASP agreed within 0.05 eV on a centre and 1 point on a share nine times in ten, but another choice of orbitals often changes a share by 10 to 60% of itself, and typically moves a centre by 0.1 eV, or by 0.3 for an early metal's d and 0.7 for a metal's p."}, "notes": ["Our DFT code projects the states on free atoms' orbitals, made orthogonal by Löwdin's method, and our own script averages over energy, so counts and shares are approximate.", "A shell's centre is the mean energy of the middle 80% of its filled states, over all its element's atoms, and its marks are the means around their 10% and 90% points. Its count includes its share of the bonds, so a formally empty shell has one too.", "Energies are from the Fermi level, and states are counted down to −12 eV, or −17 for Ce 5d, Sn 5s and Sn 5p. A shell may have gaps between its marks, so its centre is a mean and needn't be a level. Weight in a distant band can pull a mark far out, and the centre too.", "Densities of states are of both spins, and are converged to about 5%, except beside narrow peaks and in dips. Those at the Fermi level are averaged over about 0.1 eV, so beside a steep edge they take in its tail.", "The rest of the states lies in shells that aren't named, such as most elements' outer s, or in no orbital, as between the atoms. Most metals' empty p shells aren't projected on, so their neighbours' counts and shares take in part of that weight.", "The d shell of Ce is wide enough to take in part of the neighbours' states, so its weight in the filled states and at the Fermi level can be too high.", "These states are calculated without spin–orbit coupling, which would split Ce 4f and Sn 5p.", "The remaining notes are on the crystal's structure and ground state.", "r²SCAN leaves the 4f electron of trivalent Ce at the Fermi level, which can make an insulator a metal. A partly filled 4f shell has several states in r²SCAN, and a calculation can end in one that is up to 0.1 eV per atom above the lowest.", "r²SCAN can give a metal moments that are too large, or that the real one lacks, and can choose the wrong order."], "values": {"filled_shells": {"Ce 5d": {"electrons_per_atom": 2.2, "centre_eV": -2.28, "lower_mark_eV": -7.1, "upper_mark_eV": -0.4}, "Ce 4f": {"electrons_per_atom": 1.2, "centre_eV": -0.44, "lower_mark_eV": -1.3, "upper_mark_eV": -0.2}, "Ni 3d": {"electrons_per_atom": 9.0, "centre_eV": -2.0, "lower_mark_eV": -3.1, "upper_mark_eV": -1.0}, "Sn 5s": {"electrons_per_atom": 1.4, "centre_eV": -7.69, "lower_mark_eV": -9.9, "upper_mark_eV": -3.8}, "Sn 5p": {"electrons_per_atom": 2.7, "centre_eV": -2.99, "lower_mark_eV": -7.1, "upper_mark_eV": -0.9}}, "states_at_the_fermi_level_per_eV_per_atom": 0.35, "mean_states_per_eV_per_atom_in_ranges_from_the_fermi_level": {"−1.5 to 0 eV": 0.82, "−0.3 to 0 eV": 0.48, "0 to 0.3 eV": 0.31, "0 to 1.5 eV": 1.34}, "shares_at_the_fermi_level_percent": {"Ce 5d": 29, "Sn 5p": 27, "Ni 3d": 19, "Ce 4f": 18, "Sn 5s": 3, "the rest": 3}, "states_at_the_fermi_level_per_eV_per_atom_of_its_element": {"Ce 5d": 0.52, "Ce 4f": 0.32, "Ni 3d": 0.33, "Sn 5s": 0.02, "Sn 5p": 0.16}}, "structure": {"cell": {"a": 4.506, "b": 23.83, "c": 4.478}, "sites": [["Ce", "4i", 0, 0.1682, 0], ["Ni", "4j", 0, 0.3895, 0.5], ["Sn", "4i", 0, 0.4401, 0], ["Sn", "4j", 0, 0.0601, 0.5], ["Sn", "4j", 0, 0.286, 0.5]], "relaxed_in": "r²SCAN", "starting_structure": "a calculated one from the Open Quantum Materials Database"}, "ground_state": {"method": "r²SCAN", "program": "our DFT code", "energy_above_hull_meV_per_atom": 0, "magnetic_order": "antiferromagnetic"}, "notes_on_the_results": {"notes": ["Within 1.5 eV of the Fermi level the density of states, per eV and atom and averaged over about 0.1 eV, is highest (3.89) at the upper end of that range. Within 1.5 eV of the Fermi level it is lowest (0.29) at +0.20 eV."]}, "run_times": {"this_property": ["Our DFT code, r²SCAN single point with density of states (20 atoms, 96 k-points, 720-point k-mesh for the density of states, spin-polarised): 5.1 min on 16 vCPUs (Intel Xeon)."]}}